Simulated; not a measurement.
{"formula": "CaC2O2N2", "space_group": "R3c", "property": "Seebeck coefficient against doping and temperature", "of": {"carriers": "electrons"}, "method": {"name": "Boltzmann equation at a constant relaxation time, on r²SCAN's bands with spin–orbit coupling", "program": "The DFT code and BoltzTraP2 26.3.1", "known_error": "In our only tests with gaps over 1 eV in r²SCAN, on three oxides and TiCoSb, whose gaps reach 2.2 eV, it fell short of all 14 measured coefficients, typically by a third."}, "notes": ["BoltzTraP2 interpolated the bands from 58 k-points that symmetry leaves distinct, and misses further points near the edges by about 1 meV.", "Each mass is that of one parabolic band with as many electrons and the same conductivity or Seebeck coefficient.", "The values without an axis are for grains of all orientations side by side.", "While one sign of carrier conducts, the coefficient depends on how the relaxation time changes with energy, and not on its length. The second set of values has scattering in proportion to the density of states, which in doped crystals missed measurements by more, nearly always falling short, and sometimes had the wrong sign.", "Doping only moves the Fermi level in the static crystal's bands, which is crude at 10²¹ per cm³. Phonon drag and polarons are left out, and whether the crystal can be so doped or so heated isn't calculated.", "The remaining notes are on the crystal's structure and ground state.", "The gap in r²SCAN is typically 20 to 30% too narrow, by our tests."], "caution": "Some of these results are doubtful; see the notes after them.", "values": {"net_doping_per_cm3": [1e+18, 1e+19, 1e+20, 1e+21], "seebeck_coefficient_microvolt_per_K": {"300 K": [-740, -542, -343, -141], "600 K": [-774, -575, -376, -173], "900 K": [-801, -603, -404, -204]}, "seebeck_coefficient_with_scattering_by_density_of_states_microvolt_per_K": {"300 K": [-726, -528, -330, -133], "600 K": [-772, -573, -375, -174], "900 K": [-815, -617, -419, -224]}, "seebeck_coefficient_by_axis_microvolt_per_K": {"a": {"300 K": [-715, -517, -319, -125], "600 K": [-760, -562, -363, -161], "900 K": [-778, -580, -381, -177]}, "c": {"300 K": [-745, -547, -348, -143], "600 K": [-776, -578, -379, -175], "900 K": [-805, -606, -408, -208]}}, "conductivity_over_relaxation_time_1e18_per_ohm_m_s": {"300 K": [0.0084, 0.084, 0.83, 7.8], "600 K": [0.0062, 0.062, 0.62, 5.6], "900 K": [0.0049, 0.049, 0.48, 4.5]}, "conductivity_over_relaxation_time_by_axis_1e18_per_ohm_m_s": {"a": {"300 K": [0.0021, 0.021, 0.2, 1.7], "600 K": [0.0013, 0.013, 0.13, 1.2], "900 K": [0.00097, 0.0097, 0.096, 0.85]}, "c": {"300 K": [0.021, 0.21, 2.1, 20], "600 K": [0.016, 0.16, 1.6, 15], "900 K": [0.013, 0.13, 1.3, 12]}}, "fermi_level_above_the_conduction_band_bottom_eV": {"300 K": [-0.17, -0.11, -0.05, 0.02], "600 K": [-0.38, -0.26, -0.14, -0.01], "900 K": [-0.61, -0.43, -0.25, -0.06]}, "conductivity_mass_in_electron_masses": {"300 K": [3.4, 3.4, 3.4, 3.6], "600 K": [4.5, 4.5, 4.6, 5.0], "900 K": [5.8, 5.8, 5.8, 6.3]}, "seebeck_mass_in_electron_masses": {"300 K": [6.8, 6.8, 6.7, 5.6], "600 K": [4.4, 4.4, 4.3, 3.8], "900 K": [3.6, 3.6, 3.6, 3.3]}, "highest_power_factor_over_relaxation_time_1e10_W_per_m_K2_s": {"300 K": 17, "600 K": 17, "900 K": 19}, "doping_at_that_power_factor_per_cm3": {"300 K": 6e+20, "600 K": 8e+20, "900 K": 1e+21}, "seebeck_coefficient_at_that_power_factor_microvolt_per_K": {"300 K": -185, "600 K": -198, "900 K": -204}, "gap_of_these_bands_eV": 4.31}, "structure": {"cell": {"a": 11.503, "c": 12.074}, "sites": [["Ca", "18b", 0.0063, 0.3585, 0], ["C", "18b", 0.122, 0.0158, 0.1428], ["C", "18b", 0.1307, 0.0441, 0.883], ["O", "18b", 0.1261, 0.4242, 0.8152], ["O", "18b", 0.1663, 0.4086, 0.5448], ["N", "18b", 0.0165, 0.1263, 0.6417], ["N", "18b", 0.0461, 0.1353, 0.3842]], "relaxed_in": "r²SCAN", "starting_structure": "a calculated one from the Materials Project"}, "ground_state": {"method": "r²SCAN", "program": "dft", "energy_above_hull_meV_per_atom": 6, "magnetic_order": "none"}, "notes_on_the_results": {"notes": ["The bands have a gap of 4.31 eV, against a gap of 4.31 eV without spin–orbit coupling.", "Within 0.3 eV of their bottom, the conduction bands have minima at the zone-boundary point k = (0.5, 0.5, 0) (3 valleys), at Γ (one valley, 0.02 eV higher) and at a point near k = (0.21, 0.58, 0.5) (one valley, 0.27 eV higher). Here k is in the reciprocal axes of the conventional cell. Valleys with a barrier of under 15 meV between them count as one.", "The highest power factor is sought among the dopings of 10¹⁷ to 10²¹ per cm³ that give the coefficient the carriers' own sign, and leave the Fermi level within 0.5 eV of the gap. At 900 K it is still rising at one of those limits."]}, "run_times": {"this_property": ["r²SCAN+SOC single point with band energies, 2 runs (42 atoms, 3×3×3 k-mesh): 66 s (bands at 16 k-points) and 2.9 min (bands at 62 k-points) on 16 vCPUs (Intel Xeon).", "BoltzTraP2, band interpolation and Boltzmann transport (42 atoms, 50 bands, 58 irreducible k-points): 8 s on 4 vCPUs (AMD EPYC).", "BoltzTraP2, band interpolation and search for valleys (42 atoms, 50 bands, 58 irreducible k-points): 3 s on 4 vCPUs (AMD EPYC).", "Together these used 64 vCPU-minutes."]}}